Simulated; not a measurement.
{"formula": "Ba5Ta4O15", "space_group": "P-3m1", "property": "band gap's change with temperature", "method": {"name": "the non-adiabatic theory of Allen, Heine and Cardona, with r²SCAN's electrons and harmonic phonons from displaced atoms in a supercell, and a learned potential's thermal expansion", "program": "VASP 6.6.1, with our DFT code for the Born charges, the electronic permittivity and the expansion's effect on the gap; UPET 0.3.1 for the learned potentials; phonopy 4.13.0 to test the phonons; and our own scripts for the force constants, the longest polar waves, Fröhlich's estimate and the expansion", "known_error": "In our tests on tetrahedral group IV, III–V and II–VI semiconductors, 12 slopes near 300 K were typically 12% off measurement, mostly too gentle, and 15 zero-point shifts 40% off (most against the values in Miglio et al., arXiv:2011.12765), mostly too large in size, but other crystals may err far more: in LiH the method missed nearly all of the gap's measured fall from 0 to 300 K."}, "notes": ["Each shift, and each change of the cell, is from the static crystal, whose atoms are at rest. A band edge's shift is positive upward in energy. The edges' wave vectors are the ground state's, and a real or warm crystal may order its valleys otherwise. Excitons, spin–orbit coupling and the phonons' anharmonicity are left out.", "The thermal expansion is by the quasi-harmonic approximation to first order, in the learned potential PET-OMAD, on a structure that the potential relaxed and DFT didn't. Its strains are put on the cell that is given, and DFT gives their effect on the gap.", "Such potentials' expansions are typically 10 to 20% off measurement, and sometimes far more, and they often err on which axis expands more.", "The phonons were calculated in one supercell, of 72 atoms and with one wave vector for its electrons, and interpolated to a mesh of 14×14×8, with a correction for longer polar waves.", "A broadening of the levels by 20 meV leaves the polar phonons' part of the slope unsure by about 20%, and usually too steep.", "With Ta, spin–orbit coupling can change an edge and its shift.", "Fröhlich's binding, αħω, is what the field of the polar phonons alone would give a carrier at its band edge, and is only for comparison. Its mass is the square of the mean of √m over directions and over the edge's bands, a polar phonon's energy from the edge.", "The gap at 300 K is the ground state's gap without spin–orbit coupling plus the shift, so it has that gap's error.", "The remaining notes are on the crystal's structure and ground state.", "In a wide-gap oxide of Ti, V, Nb, Ta, Mo or W, the gap in r²SCAN is typically 0 to 15% below the measured edge of absorption, by our tests.", "With spin–orbit coupling a gap in r²SCAN is usually too narrow, so it needn't be nearer the real one than the gap without."], "structure": {"cell": {"a": 5.8, "c": 11.85}, "sites": [["Ba", "1a", 0, 0, 0], ["Ba", "2d", "1/3", "2/3", 0.2114], ["Ba", "2d", "1/3", "2/3", 0.5681], ["Ta", "2c", 0, 0, 0.3137], ["Ta", "2d", "1/3", "2/3", 0.8962], ["O", "3e", 0.5, 0, 0], ["O", "6i", 0.1633, 0.8367, 0.3859], ["O", "6i", 0.1689, 0.8311, 0.8093]], "relaxed_in": "r²SCAN", "starting_structure": "a measured one from the Crystallography Open Database"}, "values": {"slope_at_300_K_meV_per_K": -0.54, "zero_point_shift_meV": -477, "shift_at_300_K_meV": -557, "change_from_0_to_300_K_meV": -80, "band_gap_at_300_K_in_r²SCAN_eV": 3.06, "by_vibrations_at_a_fixed_lattice": {"slope_at_300_K_meV_per_K": -0.54, "zero_point_shift_meV": -478, "shift_at_300_K_meV": -562}, "by_thermal_expansion": {"slope_at_300_K_meV_per_K": 0.0, "zero_point_shift_meV": 2, "shift_at_300_K_meV": 5}, "valence_edge_at_a_fixed_lattice": {"at": "A", "slope_at_300_K_meV_per_K": 0.34, "zero_point_shift_meV": 261, "shift_at_300_K_meV": 316}, "conduction_edge_at_a_fixed_lattice": {"at": "Γ", "slope_at_300_K_meV_per_K": -0.2, "zero_point_shift_meV": -217, "shift_at_300_K_meV": -246}, "frohlich_coupling": {"hole": 4.8, "electron": 3.5}, "frohlich_binding_meV": {"hole": 298, "electron": 213}, "frohlich_mass_m_e": {"hole": 2.5, "electron": 1.3}, "mean_electronic_permittivity": 4.4, "mean_static_permittivity": 36.1, "mean_polar_phonon_meV": 62, "mean_phonon_meV": 39, "rms_displacement_along_one_axis_pm": {"O": {"0 K": 5.8, "300 K": 8.7}, "Ba": {"0 K": 3.6, "300 K": 8.0}, "Ta": {"0 K": 2.7, "300 K": 5.7}}, "volume_change_in_a_learned_potential_percent": {"0 K": 0.59, "300 K": 1.3}, "axes_change_at_300_K_in_a_learned_potential_percent": {"a": 0.43, "c": 0.43}}, "measured": ["Measured: band gap 3.98 eV (powder, UV-vis diffuse reflectance).", "Measured: static permittivity 28 (powder, microwave resonator).", "Measured: static permittivity 30 (ceramic, at microwave frequencies).", "Measured: static permittivity 30 (ceramic, microwave frequency)."], "ground_state": {"method": "r²SCAN", "program": "our DFT code", "energy_above_hull_meV_per_atom": 0, "band_gap_eV": 3.62, "band_gap_with_spin_orbit_eV": 3.51, "magnetic_order": "none"}, "notes_on_the_results": {"notes": ["A second learned potential, PET-MAD, gives its own expansion, likewise of a structure that it relaxed, which moves the gap by +5 meV at 0 K and +13 meV at 300 K, with a slope of +0.031 meV/K.", "Halving that mesh moves the shifts at 0 and 300 K by 18 and 18 meV, and the slope by 0.02 meV/K.", "In VASP's runs for the vibrations, the gap between the wave vectors of the ground state's edges is 3.56 eV before any shift."]}, "run_times": {"this_property": ["Our DFT code, r²SCAN single point (24 atoms, 36 k-points): 6 s on 4 vCPUs (AMD EPYC).", "Our DFT code, r²SCAN single point, 7 runs (24 atoms, 196 k-points): 5 to 12 s each on 16 vCPUs, summing to 49 s.", "Our DFT code, r²SCAN DFPT permittivity and Born charges with their ground state (24 atoms, 36 k-points, further k-points of its own for the field's response): 17 s on 16 vCPUs (AMD EPYC).", "The learned potential PET-OMAD, relaxation, and quasi-harmonic phonons in supercells (24-atom unit cell): 3.7 min on 4 vCPUs (AMD EPYC).", "Our DFT code, r²SCAN single point with band energies, 7 runs (24 atoms, 36 k-points, bands at 43 k-points): 5 to 11 s each on 16 vCPUs, summing to 50 s.", "The learned potential PET-MAD, relaxation, and quasi-harmonic phonons in supercells (24-atom unit cell): 6.7 min on 4 vCPUs (AMD EPYC)."]}}